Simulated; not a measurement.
{"material": "amorphous Hf₅₅La₃₆Si₉ oxide", "family": "amorphous high-κ oxides", "design": {"base": "Hf", "second": "Si", "second_percent": 9, "third": "La", "third_percent": 36, "fourth": null, "fourth_percent": 0, "nitrogen": 0}, "nominal_atomic_percent": {"Hf": 19.5, "La": 12.77, "O": 64.54, "Si": 3.19}, "method": "One cell of this glass, which learned potentials quenched from the melt and DFT then relaxed. One cell's values scatter about the glass's. Springs kept the hot anions from pairing. So fast a quench leaves more disorder than a real glass has, and the composition may really crystallise or unmix. VASP then calculated the cells in r²SCAN+rVV10 at one k-point, without spin. A cell counts as relaxed if no force is over 0.15 eV/Å. A learned potential proposes how the ions follow a strain or a field, and directions in which it slides are pinned. That can leave one cell's modulus a fifth too high. The moduli are Voigt's averages, an upper bound. Neighbours are counted within 1.32 times the cation's usual distance to its three nearest anions, and their means are over the cations. The mean bond length averages each kind of bond's median. The formation energy is from the elements' crystals and molecules, whose runs had their own cutoff and k-meshes, with no correction. The electrons' responses are plain r²SCAN's. The spectrum is of independent electrons on a finer mesh, with the empty bands raised by HSE06's shift. Tauc's line is fitted where α is 30,000 to 200,000 per cm, and no gap is given where it ends well below the cells' lowest transitions. The index is at 633 nm, from ε∞ in a finite field, with that spectrum's dispersion.", "check_against_measurements": {"summary": "Against measurements on dense films and bulk glasses of oxides and oxynitrides, this method's mean error, and its root-mean-square error in a change, were: density 1% low and 5% (45 cases); Young's modulus 18% low and 21% (29 cases); index 1% high and 3% (34 cases); dielectric constant κ 3% low and 37% (76 cases); Tauc gap 13% low and 23% (31 cases, and 1 with no value). Over amorphous materials of all sorts, they were 1% high and 2% for 50 bond lengths, and 1% high and 13% for 53 coordination numbers. No formation energy or thermal conductivity was compared.", "properties": {"density": {"bar": "met", "least_change_taken_as_resolved": "12%"}, "Young's modulus": {"bar": "missed, with an error in a change of 21% (23% among films), against a bar of 11% and 64% for predicting no change", "least_change_taken_as_resolved": "26%"}, "refractive index": {"bar": "missed, with an error in a change of 4.1% among films, against a bar of 3.5% and 19% for predicting no change", "least_change_taken_as_resolved": "7%"}, "dielectric constant κ": {"bar": "missed, with an error in a change of 37% (45% among films), against a bar of 15% and 90% for predicting no change", "least_change_taken_as_resolved": "57%"}, "Tauc gap": {"bar": "missed, with an error in a change of 23%, against a bar of 9% and 39% for predicting no change", "least_change_taken_as_resolved": "26%"}, "mean bond length": {"bar": "missed, with an error in a change of 2.7% among films, against a bar of 2% and 22% for predicting no change", "least_change_taken_as_resolved": "4%"}, "mean coordination number": {"bar": "missed, with an error in a change of 13% (15% among films), against a bar of 10% and 69% for predicting no change", "least_change_taken_as_resolved": "17%"}}}, "known_limit": "In the comparison with measurements, five of nine films with much La or Zr had a calculated κ of 1.6 to 1.8 times the measured one, though two of LaLuO₃ had a third too little. So a rise in κ that comes from adding either may not be real.", "atoms_in_the_cell": {"Hf": 19, "La": 12, "O": 62, "Si": 3}, "density_g_per_cm3": 7.337, "youngs_modulus_gpa": 112.649, "mean_coordination": 6.324, "mean_bond_length_angstrom": 2.241, "formation_energy_ev_per_atom": -3.678, "static_dielectric_constant": 19.222, "refractive_index": 1.988, "tauc_gap_ev": 5.632, "bulk_modulus_gpa": 95.612, "shear_modulus_gpa": 43.206, "electronic_dielectric_constant": 3.848, "hse06_gap_between_levels_at_gamma_ev": 5.379, "failures": [], "structure_from_the_learned_potential": {"cubic_cell_side_angstrom": 11.183, "positions_angstrom": {"Hf": [[1.283, 11.171, 11.103], [7.873, 4.02, 0.946], [5.12, 1.305, 6.181], [4.762, 4.141, 3.66], [2.383, 7.789, 5.493], [0.038, 10.756, 5.655], [8.012, 9.181, 7.734], [2.819, 2.06, 9.155], [4.828, 9.255, 7.238], [9.941, 0.355, 8.549], [6.478, 6.617, 2.049], [1.872, 9.425, 8.301], [8.252, 10.868, 5.033], [2.009, 3.801, 0.788], [6.777, 1.451, 2.881], [4.662, 5.144, 10.719], [10.648, 3.656, 9.157], [3.218, 6.644, 2.061], [5.222, 4.242, 7.459]], "La": [[10.491, 1.728, 2.859], [6.82, 6.596, 5.607], [5.216, 9.247, 3.784], [10.533, 5.975, 0.829], [11.181, 8.855, 2.825], [7.737, 6.023, 9.348], [4.937, 8.688, 10.71], [2.753, 0.997, 3.141], [6.872, 1.541, 9.724], [10.597, 6.801, 6.462], [8.42, 2.965, 6.256], [1.52, 3.551, 5.829]], "O": [[0.833, 10.935, 1.896], [1.033, 1.068, 4.774], [3.172, 3.109, 4.238], [7.817, 2.016, 1.234], [3.364, 10.787, 0.731], [6.108, 6.664, 11.123], [7.036, 0.906, 5.974], [6.406, 3.966, 10.672], [9.356, 9.538, 6.206], [8.423, 5.017, 4.775], [1.204, 7.761, 7.417], [4.745, 6.166, 3.352], [5.966, 10.862, 0.053], [0.523, 4.343, 10.762], [4.972, 8.121, 1.811], [10.706, 0.595, 10.368], [0.374, 10.689, 7.627], [10.256, 8.506, 0.681], [10.232, 6.975, 9.805], [7.147, 4.899, 7.338], [7.097, 7.702, 3.565], [1.916, 1.899, 11.064], [9.107, 4.348, 10.493], [3.217, 3.887, 10.111], [8.446, 7.233, 7.394], [7.013, 10.725, 3.375], [0.847, 9.179, 10.154], [6.468, 4.516, 2.365], [9.242, 2.28, 8.648], [4.542, 1.549, 10.319], [5.877, 2.571, 4.296], [10.642, 3.736, 4.637], [2.836, 9.628, 6.5], [1.491, 5.663, 1.784], [4.936, 11.181, 7.625], [1.709, 5.906, 5.596], [10.34, 4.72, 7.564], [0.619, 8.855, 5.063], [2.35, 0.082, 9.283], [7.972, 11.102, 8.487], [8.474, 1.664, 3.993], [2.524, 8.062, 3.4], [6.242, 2.539, 7.685], [3.458, 6.746, 0.085], [8.22, 6.095, 1.174], [5.055, 4.839, 5.593], [4.921, 1.382, 1.836], [4.488, 7.84, 5.729], [6.295, 8.518, 8.587], [1.055, 2.686, 8.3], [4.37, 0.167, 4.697], [10.036, 10.633, 3.89], [6.728, 9.376, 6.056], [10.371, 6.365, 3.614], [1.309, 2.716, 2.281], [9.741, 0.88, 6.317], [3.676, 8.725, 8.808], [5.01, 5.642, 8.818], [3.698, 2.701, 7.26], [9.584, 9.399, 9.214], [9.533, 4.094, 2.356], [3.855, 4.512, 1.567]], "Si": [[9.75, 4.872, 3.822], [4.653, 0.556, 0.43], [10.495, 8.514, 10.244]]}}, "structure_relaxed_by_dft": {"cubic_cell_side_angstrom": 11.156, "positions_angstrom": {"Hf": [[1.292, 11.139, 11.068], [7.837, 3.996, 0.937], [5.091, 1.319, 6.156], [4.758, 4.127, 3.656], [2.383, 7.75, 5.505], [0.042, 10.735, 5.629], [8.006, 9.156, 7.724], [2.802, 2.063, 9.139], [4.83, 9.232, 7.242], [9.935, 0.363, 8.499], [6.467, 6.602, 2.058], [1.884, 9.406, 8.286], [8.22, 10.834, 5.026], [1.998, 3.802, 0.795], [6.763, 1.447, 2.882], [4.631, 5.154, 10.681], [10.601, 3.635, 9.129], [3.215, 6.639, 2.065], [5.182, 4.243, 7.444]], "La": [[10.433, 1.714, 2.801], [6.788, 6.585, 5.606], [5.171, 9.219, 3.795], [10.49, 5.941, 0.801], [11.147, 8.809, 2.828], [7.693, 6.013, 9.323], [4.963, 8.691, 10.694], [2.734, 0.999, 3.101], [6.86, 1.533, 9.66], [10.578, 6.772, 6.464], [8.39, 2.96, 6.227], [1.486, 3.511, 5.806]], "O": [[0.838, 10.906, 1.884], [1.033, 1.079, 4.753], [3.174, 3.086, 4.224], [7.844, 1.998, 1.259], [3.379, 10.75, 0.714], [6.092, 6.647, 11.102], [7.001, 0.885, 5.967], [6.37, 3.96, 10.64], [9.348, 9.522, 6.208], [8.375, 5.01, 4.745], [1.24, 7.726, 7.402], [4.748, 6.162, 3.359], [5.978, 10.868, 0.053], [0.505, 4.295, 10.738], [4.973, 8.101, 1.82], [10.713, 0.641, 10.317], [0.395, 10.655, 7.596], [10.231, 8.466, 0.673], [10.231, 6.95, 9.747], [7.108, 4.886, 7.345], [7.103, 7.683, 3.566], [1.954, 1.882, 11.079], [9.074, 4.325, 10.462], [3.18, 3.894, 10.088], [8.433, 7.209, 7.377], [6.979, 10.695, 3.369], [0.861, 9.154, 10.138], [6.448, 4.484, 2.364], [9.186, 2.278, 8.614], [4.533, 1.564, 10.276], [5.875, 2.565, 4.314], [10.587, 3.729, 4.636], [2.856, 9.603, 6.494], [1.48, 5.681, 1.759], [4.926, 0.008, 7.602], [1.696, 5.873, 5.567], [10.33, 4.679, 7.512], [0.628, 8.829, 5.066], [2.357, 0.084, 9.254], [7.963, 11.069, 8.467], [8.447, 1.648, 4.008], [2.543, 8.058, 3.411], [6.208, 2.536, 7.635], [3.451, 6.76, 0.086], [8.19, 6.057, 1.165], [5.03, 4.834, 5.581], [4.904, 1.42, 1.827], [4.486, 7.804, 5.741], [6.303, 8.485, 8.592], [1.02, 2.632, 8.285], [4.349, 0.165, 4.665], [10.006, 10.594, 3.881], [6.714, 9.345, 6.052], [10.343, 6.356, 3.6], [1.272, 2.73, 2.286], [9.726, 0.879, 6.311], [3.681, 8.715, 8.815], [4.964, 5.661, 8.787], [3.668, 2.7, 7.253], [9.584, 9.386, 9.187], [9.506, 4.084, 2.342], [3.841, 4.528, 1.571]], "Si": [[9.715, 4.863, 3.806], [4.653, 0.579, 0.421], [10.486, 8.486, 10.211]]}}, "run_times": ["melt and quench on the learned potential PET-MAD-S 1.6 (with VASP's single points, to correct its pressure), 6 runs (96 to 104 atoms): 3,514 to 8,204 s each on 4 vCPUs (AMD EPYC, Intel Xeon).", "r²SCAN+rVV10 relaxation in VASP, 6 runs (96 to 104 atoms): 455 to 2,684 s each on 16 vCPUs (AMD EPYC).", "r²SCAN response to a field in VASP, 4 runs (96 to 104 atoms): 1,326 to 2,644 s each on 16 vCPUs (AMD EPYC, Intel Xeon).", "r²SCAN+rVV10 force constants in VASP, 4 runs (96 to 104 atoms): 933 to 1,896 s each on 16 vCPUs (AMD EPYC, Intel Xeon).", "r²SCAN+rVV10 elastic constants in VASP, 6 runs (96 to 104 atoms): 1,848 to 3,546 s each on 16 vCPUs (AMD EPYC, Intel Xeon).", "HSE06 levels in VASP, 4 runs (96 to 104 atoms): 407 to 767 s each on 16 vCPUs (AMD EPYC).", "r²SCAN optical spectrum in VASP, 4 runs (96 to 104 atoms): 986 to 3,045 s each on 16 vCPUs (AMD EPYC)."]}